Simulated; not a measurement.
{"subject": "A step of wet etching: the Si–N bond of Si(NHSiH₃)F₂–NHSiH₃, attacked in water by H₂PO₄⁻, with 3 further water molecules", "context": "The cluster is a free molecule that stands for one site of silicon nitride, with no lattice to hold it. The etchant is met in hot phosphoric acid. Clusters and etchants are crossed systematically, so this needn't be a workable etch, and one step's rate isn't a film's etch rate.", "cluster_smiles": "F[Si:1](F)(N[SiH3])[NH:2][SiH3]", "etchant_smiles": "[O-:3]P(O)(O)=O", "numbered_atoms": "1 is the centre, 2 leaves it, and 3 or an atom like it attacks. Protons on N, O, S and halogens are free to move, so the names are of the starting forms.", "total_charge": -1, "method": {"search": "A learned potential (OrbMol-v2), with a correction for the solvent that we fitted to DFT, searched at random for the complexes, intermediates and saddles, with protons passing directly or by way of the other molecules. It kept only paths on which the named etchant breaks the named bond, though a water may bind the centre too, and which leave the cluster's other bonds whole. So an attack by another of the molecules, on another bond or on a capping group may be faster. Most of that search ran on a quicker network that we taught to copy the potential, which then refined the lowest. All structures are closed shells, so no path by way of radicals, or of the solid's own electrons and holes, was searched.", "structures_and_vibrations": "B3LYP-D4 in PySCF, in a C-PCM continuum of water with SMD's radii (but at least 2 Å for metals), then converged the lowest candidates, followed each saddle downhill to both its ends by relaxations in short steps, and gave the vibrations, by differences of its forces. Its basis is def2-SVP on H to F, and def2-TZVP on heavier atoms without the main groups' f functions, with diffuse functions on N, chalcogens and halogens. Every structure, vibration and energy here is from DFT or beyond. ", "energies": "Final energies are single points by PySCF, in the def2-TZVPD basis with density fitting, in SMD's continuum of water at 25 °C, with SMD18's radii for Br and I and at least 2 Å for each metal. Elements past Kr have def2's scalar-relativistic core potentials, and there is no other relativity, no spin–orbit coupling and no counterpoise correction. The second continuum is C-PCM, with 1.2 times the van der Waals radii (1.32 Å for H, and at least 2.4 Å for metals) and no surface tensions. The values in a vacuum are on the same structures. There most ions with two or more negative charges don't bind their last electrons, which only the basis holds in. CCSD(T) is a composite estimate of its basis limit in a vacuum, with ωB97M-V's solvation energy added: Hartree–Fock in quadruple zeta, MP2's correlation extrapolated from triple and quadruple zeta (both by PySCF), and Psi4's DLPNO-CCSD(T) less its local MP2 in triple zeta, with its normal cut-offs, but for a tight one on pairs and looser ones on triples. The bases are jun-cc-pV(n+d)Z for H, B to F and Al to Cl, cc-pwCVnZ for the d block, and aug-cc-pwCVnZ less its highest diffuse shell for the heavier p block, with core potentials from Cu on. The d block's outer cores and the heavier p block's d shells are correlated, and other cores are frozen. On 14 small reactions of ours, the local approximation was 0.014 eV (0.6% of their mean size) from canonical CCSD(T) on average, and at most 0.04 eV (3%), and bound every complex a little too weakly.", "charges_and_bond_orders": "Charges, Wiberg's bond orders (both in intrinsic atomic orbitals) and frontier levels are ωB97M-V's in SMD. Atoms are numbered by their lines in that point's own structure, and angles are in degrees.", "free_energies": "A free energy adds to each method's energy the zero-point and thermal terms of a rigid rotor and harmonic oscillator, with Grimme's free-rotor entropy for soft modes, at 1 mol/L. Each state is the lowest arrangement that was found for it, with no symmetry number or entropy of conformers, so values are for one bond. Changes of conformer and of hydrogen bonds, the moves of protons away from an intermediate's centre or within the reactants' and products' complexes, and a metal's uptake of water are all taken to be fast.", "barriers_and_rates": "The barrier is the largest rise in free energy along the path, from the separate reactants, their complex, or any intermediate that is reached before that rise's top. B3LYP-D4, with estimated thermal terms, judges which minima off the path are so reached. But where such a minimum seemed deep enough to raise the barrier, and its way in lay within about 30 kJ/mol of that top, ωB97M-V at 25 °C settles it for all methods. Every method's barrier is along the path that is lowest by ωB97M-V, which needn't be its own lowest. Rates are Eyring's, with no tunnelling or recrossing. The continuum is that of pure water at 25 °C at every temperature, which is a rough stand-in for a hot or concentrated bath, and its own entropy is counted in the energy. Bringing molecules together costs a gas's entropy here, so a barrier from the separate reactants probably grows too fast with temperature, by roughly 15 kJ/mol in 100 K, and these rates give no reliable activation energy."}, "known_errors": "These calculations missed their check against measurements, in every method. On 31 measured rates of molecules in water, ωB97M-V's barriers are 13 kJ/mol (17%) off on average, which is over a hundredfold in rate. It orders 49 of 53 clearly different pairs of molecules' rates rightly, but its differences are about as far off as the measured ones are large. Against 19 etch rates of Si, Ge and their compounds, each taken as one site's barrier, it's 27 kJ/mol (30%) off, and orders only 16 of 21 clear pairs rightly, so it doesn't predict selectivities. Its 22 activation energies are 30 kJ/mol (51%) too low on average. No molecule tested an oxidation, fluoride's attack on Si, or any bond of Si or Ge but Si–O, and nothing tested HfO₂, ZrO₂, a low-k film or any III–V compound but AlN. For Si–N bonds, ωB97M-V's barriers are 38 kJ/mol (40%) too low on average against six etch rates of silicon nitride, and they wrongly make it faster than silica in dilute HF. In our own tests, three new searches in place of the one, with an earlier and less thorough way of following them up, moved 102 barriers by 4 kJ/mol (6%) on average, 13 of them by over 10, and by at most 26. Converging and vibrating the structures again in a triple-zeta basis on every atom moved 21 smaller cases' barriers by 1.2 kJ/mol (1.4%) on average, and by at most 4. The forces leave out the grid's response. Adding it, on a finer grid, moved 34 structures' free energies by 0.3 kJ/mol on average (0.4% of a typical barrier), and by at most 3.", "separate_reactants": {"about": "The zero of every level is the cluster alone at 1 mol/L, and the etchant together with its waters at 1 mol/L, each in the continuum.", "cluster": {"centre": "Si2", "centre's_charge": 1.96, "centre's_neighbours": [{"atoms": "Si2–N6", "group": "NH(Si), which leaves", "length_ang": 1.686, "bond_order": 0.83, "charge": -1.21, "hydrogen_bonds_accepted": 0}, {"atoms": "Si2–F1", "group": "F", "length_ang": 1.614, "bond_order": 0.62, "charge": -0.58, "hydrogen_bonds_accepted": 0, "angle_from_the_leaving_atom": 106}, {"atoms": "Si2–F3", "group": "F", "length_ang": 1.614, "bond_order": 0.62, "charge": -0.58, "hydrogen_bonds_accepted": 0, "angle_from_the_leaving_atom": 114}, {"atoms": "Si2–N4", "group": "NH(Si)", "length_ang": 1.686, "bond_order": 0.83, "charge": -1.21, "hydrogen_bonds_accepted": 0, "angle_from_the_leaving_atom": 114}], "highest_filled_eV": -10.273, "lowest_empty_eV": 0.793}, "etchant_with_its_waters": {"molecules": "H₂PO₄⁻ + 3 H₂O", "highest_filled_eV": -10.132}}, "mechanism": "associative: the centre takes a new group, and the bond breaks afterwards", "lowest_path_found": [{"point": "the reactants' complex", "molecules": "Si₃H₈N₂F₂ + H₂PO₄⁻ + 3 H₂O", "free_energy_at_25_C_kJ_per_mol": {"ωB97M-V": 17.1, "PBE0-D3(BJ)": 12.6, "r²SCAN-D4": 11.5, "LC-ωPBE-D3(BJ)": 17.4, "ωB97M-V in C-PCM": 12.1}, "energy_without_thermal_terms_by_ωB97M-V_kJ_per_mol": -34.7, "centre": "Si2", "centre's_charge": 1.94, "centre's_neighbours": [{"atoms": "Si2–N6", "group": "NH(Si), which leaves", "length_ang": 1.682, "bond_order": 0.85, "charge": -1.22, "hydrogen_bonds_accepted": 0}, {"atoms": "Si2–F1", "group": "F", "length_ang": 1.62, "bond_order": 0.61, "charge": -0.59, "hydrogen_bonds_accepted": 0, "angle_from_the_leaving_atom": 114}, {"atoms": "Si2–F3", "group": "F", "length_ang": 1.619, "bond_order": 0.61, "charge": -0.59, "hydrogen_bonds_accepted": 0, "angle_from_the_leaving_atom": 108}, {"atoms": "Si2–N4", "group": "NH(Si)", "length_ang": 1.681, "bond_order": 0.85, "charge": -1.22, "hydrogen_bonds_accepted": 0, "angle_from_the_leaving_atom": 114}], "imaginary_modes_counted_as_real_per_cm": ["6i"]}, {"point": "saddle 1", "what": "Between the two ends of its descents, Si2–O8 forms.", "unstable_mode_per_cm": "108i", "that_mode_mostly_changes": ["Si2–O8"], "free_energy_at_25_C_kJ_per_mol": {"ωB97M-V": 38.1, "PBE0-D3(BJ)": 39.1, "r²SCAN-D4": 35.8, "LC-ωPBE-D3(BJ)": 38.5, "ωB97M-V in C-PCM": 33.2}, "energy_without_thermal_terms_by_ωB97M-V_kJ_per_mol": -26.8, "centre": "Si2", "centre's_charge": 1.92, "centre's_neighbours": [{"atoms": "Si2–N6", "group": "NH(Si), which leaves", "length_ang": 1.731, "bond_order": 0.73, "charge": -1.18, "hydrogen_bonds_accepted": 1}, {"atoms": "Si2–F1", "group": "F", "length_ang": 1.612, "bond_order": 0.63, "charge": -0.57, "hydrogen_bonds_accepted": 0, "angle_from_the_leaving_atom": 111}, {"atoms": "Si2–F3", "group": "F", "length_ang": 1.647, "bond_order": 0.58, "charge": -0.61, "hydrogen_bonds_accepted": 0, "angle_from_the_leaving_atom": 103}, {"atoms": "Si2–N4", "group": "NH(Si)", "length_ang": 1.692, "bond_order": 0.83, "charge": -1.18, "hydrogen_bonds_accepted": 0, "angle_from_the_leaving_atom": 117}, {"atoms": "Si2–O8", "group": "O(P)", "length_ang": 2.403, "bond_order": 0.16, "charge": -1.0, "hydrogen_bonds_accepted": 1, "angle_from_the_leaving_atom": 88}]}, {"point": "intermediate 1", "what": "an adduct", "molecules": "Si₃H₁₀PN₂O₄F₂⁻ + 3 H₂O", "free_energy_at_25_C_kJ_per_mol": {"ωB97M-V": 0.5, "PBE0-D3(BJ)": 4.4, "r²SCAN-D4": -3.5, "LC-ωPBE-D3(BJ)": 1.5, "ωB97M-V in C-PCM": -5.4}, "energy_without_thermal_terms_by_ωB97M-V_kJ_per_mol": -69.8, "centre": "Si2", "centre's_charge": 1.85, "centre's_neighbours": [{"atoms": "Si2–N6", "group": "NH(Si), which leaves", "length_ang": 1.747, "bond_order": 0.72, "charge": -1.17, "hydrogen_bonds_accepted": 1}, {"atoms": "Si2–F1", "group": "F", "length_ang": 1.738, "bond_order": 0.46, "charge": -0.62, "hydrogen_bonds_accepted": 1, "angle_from_the_leaving_atom": 91}, {"atoms": "Si2–F3", "group": "F", "length_ang": 1.736, "bond_order": 0.45, "charge": -0.63, "hydrogen_bonds_accepted": 0, "angle_from_the_leaving_atom": 89}, {"atoms": "Si2–N4", "group": "NH(Si)", "length_ang": 1.726, "bond_order": 0.77, "charge": -1.18, "hydrogen_bonds_accepted": 0, "angle_from_the_leaving_atom": 127}, {"atoms": "Si2–O12", "group": "O(P)", "length_ang": 1.711, "bond_order": 0.59, "charge": -0.97, "hydrogen_bonds_accepted": 0, "angle_from_the_leaving_atom": 115}]}, {"point": "saddle 2", "what": "Between the two ends of its descents, H25 moves from O11 to O15 and H31 moves from O15 to N6.", "unstable_mode_per_cm": "919i", "that_mode_mostly_changes": ["N6–H31", "O15–H31"], "free_energy_at_25_C_kJ_per_mol": {"ωB97M-V": 25.6, "PBE0-D3(BJ)": 21.2, "r²SCAN-D4": 11.4, "LC-ωPBE-D3(BJ)": 20.8, "ωB97M-V in C-PCM": 29.0}, "energy_without_thermal_terms_by_ωB97M-V_kJ_per_mol": -37.3, "centre": "Si2", "centre's_charge": 1.87, "centre's_neighbours": [{"atoms": "Si2–N6", "group": "NH(Si), which leaves", "length_ang": 1.805, "bond_order": 0.61, "charge": -1.08, "hydrogen_bonds_accepted": 1}, {"atoms": "Si2–F1", "group": "F", "length_ang": 1.736, "bond_order": 0.46, "charge": -0.62, "hydrogen_bonds_accepted": 1, "angle_from_the_leaving_atom": 89}, {"atoms": "Si2–F3", "group": "F", "length_ang": 1.728, "bond_order": 0.45, "charge": -0.63, "hydrogen_bonds_accepted": 0, "angle_from_the_leaving_atom": 88}, {"atoms": "Si2–N4", "group": "NH(Si)", "length_ang": 1.72, "bond_order": 0.8, "charge": -1.18, "hydrogen_bonds_accepted": 0, "angle_from_the_leaving_atom": 125}, {"atoms": "Si2–O12", "group": "O(P)", "length_ang": 1.677, "bond_order": 0.65, "charge": -0.98, "hydrogen_bonds_accepted": 0, "angle_from_the_leaving_atom": 113}], "other_changing_bonds": [{"atoms": "N6–H31", "length_ang": 1.346, "bond_order": 0.38}, {"atoms": "O11–H25", "length_ang": 1.536, "bond_order": 0.19}, {"atoms": "O15–H25", "length_ang": 1.029, "bond_order": 0.65}, {"atoms": "O15–H31", "length_ang": 1.184, "bond_order": 0.46}], "other_imaginary_modes_counted_as_real_per_cm": ["11i"]}, {"point": "intermediate 2", "what": "an adduct", "molecules": "Si₃H₁₀PN₂O₄F₂⁻ + 3 H₂O", "free_energy_at_25_C_kJ_per_mol": {"ωB97M-V": -6.8, "PBE0-D3(BJ)": -3.7, "r²SCAN-D4": -9.7, "LC-ωPBE-D3(BJ)": -9.7, "ωB97M-V in C-PCM": -2.1}, "energy_without_thermal_terms_by_ωB97M-V_kJ_per_mol": -76.1, "centre": "Si2", "centre's_charge": 1.9, "centre's_neighbours": [{"atoms": "Si2–N6", "group": "NH₂(Si), which leaves", "length_ang": 1.977, "bond_order": 0.43, "charge": -0.95, "hydrogen_bonds_accepted": 0}, {"atoms": "Si2–F1", "group": "F", "length_ang": 1.642, "bond_order": 0.58, "charge": -0.6, "hydrogen_bonds_accepted": 0, "angle_from_the_leaving_atom": 87}, {"atoms": "Si2–F3", "group": "F", "length_ang": 1.694, "bond_order": 0.51, "charge": -0.62, "hydrogen_bonds_accepted": 0, "angle_from_the_leaving_atom": 177}, {"atoms": "Si2–N4", "group": "NH(Si)", "length_ang": 1.713, "bond_order": 0.79, "charge": -1.19, "hydrogen_bonds_accepted": 0, "angle_from_the_leaving_atom": 91}, {"atoms": "Si2–O12", "group": "O(P)", "length_ang": 1.669, "bond_order": 0.65, "charge": -0.99, "hydrogen_bonds_accepted": 0, "angle_from_the_leaving_atom": 85}]}, {"point": "saddle 3", "what": "Between the two ends of its descents, Si2–N6 breaks.", "unstable_mode_per_cm": "73i", "that_mode_mostly_changes": ["Si2–N6"], "free_energy_at_25_C_kJ_per_mol": {"ωB97M-V": 2.8, "PBE0-D3(BJ)": 6.0, "r²SCAN-D4": 0.1, "LC-ωPBE-D3(BJ)": 4.4, "ωB97M-V in C-PCM": 4.8}, "energy_without_thermal_terms_by_ωB97M-V_kJ_per_mol": -52.8, "centre": "Si2", "centre's_charge": 1.97, "centre's_neighbours": [{"atoms": "Si2–N6", "group": "NH₂(Si), which leaves", "length_ang": 2.712, "bond_order": 0.12, "charge": -1.01, "hydrogen_bonds_accepted": 0}, {"atoms": "Si2–F1", "group": "F", "length_ang": 1.606, "bond_order": 0.63, "charge": -0.57, "hydrogen_bonds_accepted": 0, "angle_from_the_leaving_atom": 78}, {"atoms": "Si2–F3", "group": "F", "length_ang": 1.629, "bond_order": 0.59, "charge": -0.59, "hydrogen_bonds_accepted": 0, "angle_from_the_leaving_atom": 177}, {"atoms": "Si2–N4", "group": "NH(Si)", "length_ang": 1.685, "bond_order": 0.83, "charge": -1.2, "hydrogen_bonds_accepted": 0, "angle_from_the_leaving_atom": 80}, {"atoms": "Si2–O8", "group": "O(P)", "length_ang": 1.62, "bond_order": 0.73, "charge": -0.98, "hydrogen_bonds_accepted": 0, "angle_from_the_leaving_atom": 79}]}, {"point": "the products' complex", "molecules": "Si₂H₆PNO₅F₂²⁻ + SiH₆N⁺ + 2 H₂O", "free_energy_at_25_C_kJ_per_mol": {"ωB97M-V": -37.2, "PBE0-D3(BJ)": -34.2, "r²SCAN-D4": -42.8, "LC-ωPBE-D3(BJ)": -38.6, "ωB97M-V in C-PCM": -35.1}, "energy_without_thermal_terms_by_ωB97M-V_kJ_per_mol": -105.3, "centre": "Si2", "centre's_charge": 1.9, "centre's_neighbours": [{"atoms": "Si2–N6", "group": "NH₃(Si), which leaves", "length_ang": 3.856, "bond_order": 0, "charge": -0.8, "hydrogen_bonds_accepted": 0}, {"atoms": "Si2–F1", "group": "F", "length_ang": 1.752, "bond_order": 0.46, "charge": -0.64, "hydrogen_bonds_accepted": 1}, {"atoms": "Si2–F3", "group": "F", "length_ang": 1.739, "bond_order": 0.44, "charge": -0.62, "hydrogen_bonds_accepted": 1}, {"atoms": "Si2–N4", "group": "NH(Si)", "length_ang": 1.724, "bond_order": 0.76, "charge": -1.19, "hydrogen_bonds_accepted": 0}, {"atoms": "Si2–O10", "group": "O(P)", "length_ang": 1.694, "bond_order": 0.62, "charge": -0.99, "hydrogen_bonds_accepted": 0}, {"atoms": "Si2–O15", "group": "OH", "length_ang": 1.671, "bond_order": 0.72, "charge": -0.92, "hydrogen_bonds_accepted": 0}]}], "barrier": {"at_25_C_kJ_per_mol": {"ωB97M-V": 38.1, "PBE0-D3(BJ)": 39.1, "r²SCAN-D4": 35.8, "LC-ωPBE-D3(BJ)": 38.5, "ωB97M-V in C-PCM": 34.4}, "range_over_the_methods_kJ_per_mol": 4.7, "that_range_as_percent_of_ωB97M-V's_barrier": 12, "by_ωB97M-V_it_runs": "from the separate reactants to saddle 1", "its_parts_by_ωB97M-V_kJ_per_mol": {"energy_in_a_vacuum": -145.7, "the_continuum": 118.9, "zero_point_energy": 8.7, "thermal_enthalpy": -1.2, "minus_T_times_entropy": 57.4}, "the_same_rise_by_the_structures'_B3LYP-D4_kJ_per_mol": 41.9}, "rates": [{"celsius": 25, "barrier_by_ωB97M-V_kJ_per_mol": 38.1, "log10_of_the_rate_per_second_with_1_mol_per_L_of_etchant": {"ωB97M-V": 6.1, "PBE0-D3(BJ)": 5.9, "r²SCAN-D4": 6.5, "LC-ωPBE-D3(BJ)": 6.0, "ωB97M-V in C-PCM": 6.8}, "log10_of_the_dilute_rate_constant_from_the_separate_reactants_by_ωB97M-V_L_per_mol_s": 6.1}, {"celsius": 80, "barrier_by_ωB97M-V_kJ_per_mol": 49.1, "log10_of_the_rate_per_second_with_1_mol_per_L_of_etchant": {"ωB97M-V": 5.6, "PBE0-D3(BJ)": 5.5, "r²SCAN-D4": 6.0, "LC-ωPBE-D3(BJ)": 5.5, "ωB97M-V in C-PCM": 6.3}}, {"celsius": 160, "barrier_by_ωB97M-V_kJ_per_mol": 65.0, "log10_of_the_rate_per_second_with_1_mol_per_L_of_etchant": {"ωB97M-V": 5.1, "PBE0-D3(BJ)": 5.0, "r²SCAN-D4": 5.4, "LC-ωPBE-D3(BJ)": 5.1, "ωB97M-V in C-PCM": 5.7}}], "another_path": {"mechanism": "associative: the centre takes a new group, and the bond breaks afterwards", "points": ["the reactants' complex", {"point": "saddle 4", "what": "Between the two ends of its descents, Si2–O15 forms.", "unstable_mode_per_cm": "94i", "that_mode_mostly_changes": ["Si2–O15"], "free_energy_at_25_C_kJ_per_mol": {"ωB97M-V": 38.9, "PBE0-D3(BJ)": 43.3, "r²SCAN-D4": 37.7, "LC-ωPBE-D3(BJ)": 40.1, "ωB97M-V in C-PCM": 43.0}, "energy_without_thermal_terms_by_ωB97M-V_kJ_per_mol": -25.0, "centre": "Si2", "centre's_charge": 1.92, "centre's_neighbours": [{"atoms": "Si2–N6", "group": "NH(Si), which leaves", "length_ang": 1.693, "bond_order": 0.81, "charge": -1.19, "hydrogen_bonds_accepted": 0}, {"atoms": "Si2–F1", "group": "F", "length_ang": 1.64, "bond_order": 0.58, "charge": -0.6, "hydrogen_bonds_accepted": 0, "angle_from_the_leaving_atom": 99}, {"atoms": "Si2–F3", "group": "F", "length_ang": 1.614, "bond_order": 0.62, "charge": -0.58, "hydrogen_bonds_accepted": 0, "angle_from_the_leaving_atom": 116}, {"atoms": "Si2–N4", "group": "NH(Si)", "length_ang": 1.72, "bond_order": 0.76, "charge": -1.19, "hydrogen_bonds_accepted": 1, "angle_from_the_leaving_atom": 122}, {"atoms": "Si2–O15", "group": "OH₂", "length_ang": 2.412, "bond_order": 0.16, "charge": -0.75, "hydrogen_bonds_accepted": 0, "angle_from_the_leaving_atom": 81}]}, {"point": "intermediate 3", "what": "an adduct", "molecules": "Si₃H₁₀N₂OF₂ + H₂PO₄⁻ + 2 H₂O", "free_energy_at_25_C_kJ_per_mol": {"ωB97M-V": 21.1, "PBE0-D3(BJ)": 18.9, "r²SCAN-D4": 10.6, "LC-ωPBE-D3(BJ)": 17.6, "ωB97M-V in C-PCM": 16.1}, "energy_without_thermal_terms_by_ωB97M-V_kJ_per_mol": -44.1, "centre": "Si2", "centre's_charge": 1.88, "centre's_neighbours": [{"atoms": "Si2–N6", "group": "NH(Si), which leaves", "length_ang": 1.755, "bond_order": 0.7, "charge": -1.16, "hydrogen_bonds_accepted": 1}, {"atoms": "Si2–F1", "group": "F", "length_ang": 1.704, "bond_order": 0.5, "charge": -0.65, "hydrogen_bonds_accepted": 0, "angle_from_the_leaving_atom": 92}, {"atoms": "Si2–F3", "group": "F", "length_ang": 1.728, "bond_order": 0.45, "charge": -0.63, "hydrogen_bonds_accepted": 0, "angle_from_the_leaving_atom": 89}, {"atoms": "Si2–N4", "group": "NH(Si)", "length_ang": 1.721, "bond_order": 0.79, "charge": -1.18, "hydrogen_bonds_accepted": 0, "angle_from_the_leaving_atom": 127}, {"atoms": "Si2–O15", "group": "OH₂", "length_ang": 1.755, "bond_order": 0.54, "charge": -0.73, "hydrogen_bonds_accepted": 0, "angle_from_the_leaving_atom": 113}]}, {"point": "saddle 5", "what": "Between the two ends of its descents, H24 moves from O15 to O10.", "unstable_mode_per_cm": "601i", "that_mode_mostly_changes": ["O15–H24", "O10–H24"], "free_energy_at_25_C_kJ_per_mol": {"ωB97M-V": 14.8, "PBE0-D3(BJ)": 12.1, "r²SCAN-D4": 2.2, "LC-ωPBE-D3(BJ)": 11.1, "ωB97M-V in C-PCM": 4.5}, "energy_without_thermal_terms_by_ωB97M-V_kJ_per_mol": -40.0, "note": "By ωB97M-V, with the thermal terms, it lies under a neighbouring minimum, and so is no barrier from that side.", "centre": "Si2", "centre's_charge": 1.87, "centre's_neighbours": [{"atoms": "Si2–N6", "group": "NH(Si), which leaves", "length_ang": 1.766, "bond_order": 0.68, "charge": -1.16, "hydrogen_bonds_accepted": 1}, {"atoms": "Si2–F1", "group": "F", "length_ang": 1.714, "bond_order": 0.49, "charge": -0.66, "hydrogen_bonds_accepted": 0, "angle_from_the_leaving_atom": 92}, {"atoms": "Si2–F3", "group": "F", "length_ang": 1.736, "bond_order": 0.44, "charge": -0.64, "hydrogen_bonds_accepted": 0, "angle_from_the_leaving_atom": 89}, {"atoms": "Si2–N4", "group": "NH(Si)", "length_ang": 1.726, "bond_order": 0.78, "charge": -1.18, "hydrogen_bonds_accepted": 0, "angle_from_the_leaving_atom": 125}, {"atoms": "Si2–O15", "group": "OH", "length_ang": 1.722, "bond_order": 0.59, "charge": -0.8, "hydrogen_bonds_accepted": 1, "angle_from_the_leaving_atom": 114}], "other_changing_bonds": [{"atoms": "O10–H24", "length_ang": 1.183, "bond_order": 0.44}, {"atoms": "O15–H24", "length_ang": 1.225, "bond_order": 0.39}]}, {"point": "intermediate 4", "what": "an adduct", "molecules": "Si₃H₉N₂OF₂⁻ + H₃PO₄ + 2 H₂O", "free_energy_at_25_C_kJ_per_mol": {"ωB97M-V": 13.5, "PBE0-D3(BJ)": 14.2, "r²SCAN-D4": 5.7, "LC-ωPBE-D3(BJ)": 13.9, "ωB97M-V in C-PCM": 6.2}, "energy_without_thermal_terms_by_ωB97M-V_kJ_per_mol": -54.5, "centre": "Si2", "centre's_charge": 1.86, "centre's_neighbours": [{"atoms": "Si2–N6", "group": "NH(Si), which leaves", "length_ang": 1.764, "bond_order": 0.69, "charge": -1.17, "hydrogen_bonds_accepted": 1}, {"atoms": "Si2–F1", "group": "F", "length_ang": 1.715, "bond_order": 0.48, "charge": -0.66, "hydrogen_bonds_accepted": 0, "angle_from_the_leaving_atom": 92}, {"atoms": "Si2–F3", "group": "F", "length_ang": 1.755, "bond_order": 0.43, "charge": -0.64, "hydrogen_bonds_accepted": 0, "angle_from_the_leaving_atom": 88}, {"atoms": "Si2–N4", "group": "NH(Si)", "length_ang": 1.733, "bond_order": 0.76, "charge": -1.18, "hydrogen_bonds_accepted": 0, "angle_from_the_leaving_atom": 124}, {"atoms": "Si2–O15", "group": "OH", "length_ang": 1.698, "bond_order": 0.64, "charge": -0.85, "hydrogen_bonds_accepted": 1, "angle_from_the_leaving_atom": 117}]}, {"point": "saddle 6", "what": "Between the two ends of its descents, H24 moves from O11 to N6.", "unstable_mode_per_cm": "748i", "that_mode_mostly_changes": ["N6–H24", "O11–H24"], "free_energy_at_25_C_kJ_per_mol": {"ωB97M-V": 12.6, "PBE0-D3(BJ)": 9.8, "r²SCAN-D4": 0.9, "LC-ωPBE-D3(BJ)": 8.6, "ωB97M-V in C-PCM": 10.8}, "energy_without_thermal_terms_by_ωB97M-V_kJ_per_mol": -46.9, "note": "By ωB97M-V, with the thermal terms, it lies under a neighbouring minimum, and so is no barrier from that side.", "centre": "Si2", "centre's_charge": 1.87, "centre's_neighbours": [{"atoms": "Si2–N6", "group": "NH(Si), which leaves", "length_ang": 1.796, "bond_order": 0.62, "charge": -1.09, "hydrogen_bonds_accepted": 1}, {"atoms": "Si2–F1", "group": "F", "length_ang": 1.707, "bond_order": 0.48, "charge": -0.64, "hydrogen_bonds_accepted": 0, "angle_from_the_leaving_atom": 89}, {"atoms": "Si2–F3", "group": "F", "length_ang": 1.764, "bond_order": 0.43, "charge": -0.61, "hydrogen_bonds_accepted": 1, "angle_from_the_leaving_atom": 89}, {"atoms": "Si2–N4", "group": "NH(Si)", "length_ang": 1.719, "bond_order": 0.79, "charge": -1.18, "hydrogen_bonds_accepted": 0, "angle_from_the_leaving_atom": 122}, {"atoms": "Si2–O15", "group": "OH", "length_ang": 1.693, "bond_order": 0.67, "charge": -0.86, "hydrogen_bonds_accepted": 1, "angle_from_the_leaving_atom": 115}], "other_changing_bonds": [{"atoms": "N6–H24", "length_ang": 1.376, "bond_order": 0.34}, {"atoms": "O11–H24", "length_ang": 1.151, "bond_order": 0.48}]}, {"point": "intermediate 5", "what": "an adduct", "molecules": "Si₃H₁₀N₂OF₂ + H₂PO₄⁻ + 2 H₂O", "free_energy_at_25_C_kJ_per_mol": {"ωB97M-V": 1.1, "PBE0-D3(BJ)": 3.6, "r²SCAN-D4": -5.1, "LC-ωPBE-D3(BJ)": 0.0, "ωB97M-V in C-PCM": 0.6}, "energy_without_thermal_terms_by_ωB97M-V_kJ_per_mol": -72.7, "note": "It's the same molecule as intermediate 8, but for its conformer and any protons away from the centre, with a like group named as the one that leaves. So no saddle need be crossed between them.", "centre": "Si2", "centre's_charge": 1.89, "centre's_neighbours": [{"atoms": "Si2–N6", "group": "NH₂(Si), which leaves", "length_ang": 1.869, "bond_order": 0.51, "charge": -0.96, "hydrogen_bonds_accepted": 0}, {"atoms": "Si2–F1", "group": "F", "length_ang": 1.712, "bond_order": 0.48, "charge": -0.64, "hydrogen_bonds_accepted": 0, "angle_from_the_leaving_atom": 88}, {"atoms": "Si2–F3", "group": "F", "length_ang": 1.717, "bond_order": 0.48, "charge": -0.64, "hydrogen_bonds_accepted": 0, "angle_from_the_leaving_atom": 88}, {"atoms": "Si2–N4", "group": "NH(Si)", "length_ang": 1.716, "bond_order": 0.81, "charge": -1.18, "hydrogen_bonds_accepted": 0, "angle_from_the_leaving_atom": 120}, {"atoms": "Si2–O15", "group": "OH", "length_ang": 1.671, "bond_order": 0.71, "charge": -0.88, "hydrogen_bonds_accepted": 1, "angle_from_the_leaving_atom": 112}]}, {"point": "saddle 7", "what": "Between the two ends of its descents, Si2–O11 forms.", "unstable_mode_per_cm": "90i", "that_mode_mostly_changes": ["Si2–O11"], "free_energy_at_25_C_kJ_per_mol": {"ωB97M-V": 31.3, "PBE0-D3(BJ)": 40.3, "r²SCAN-D4": 30.2, "LC-ωPBE-D3(BJ)": 31.0, "ωB97M-V in C-PCM": 34.6}, "energy_without_thermal_terms_by_ωB97M-V_kJ_per_mol": -41.6, "centre": "Si2", "centre's_charge": 1.86, "centre's_neighbours": [{"atoms": "Si2–N6", "group": "NH₂(Si), which leaves", "length_ang": 1.931, "bond_order": 0.47, "charge": -0.92, "hydrogen_bonds_accepted": 0}, {"atoms": "Si2–F1", "group": "F", "length_ang": 1.669, "bond_order": 0.54, "charge": -0.63, "hydrogen_bonds_accepted": 0, "angle_from_the_leaving_atom": 87}, {"atoms": "Si2–F3", "group": "F", "length_ang": 1.707, "bond_order": 0.48, "charge": -0.6, "hydrogen_bonds_accepted": 1, "angle_from_the_leaving_atom": 86}, {"atoms": "Si2–N4", "group": "NH(Si)", "length_ang": 1.747, "bond_order": 0.69, "charge": -1.2, "hydrogen_bonds_accepted": 0, "angle_from_the_leaving_atom": 98}, {"atoms": "Si2–O11", "group": "O(P)", "length_ang": 2.444, "bond_order": 0.18, "charge": -1.03, "hydrogen_bonds_accepted": 1, "angle_from_the_leaving_atom": 73}, {"atoms": "Si2–O15", "group": "OH", "length_ang": 1.714, "bond_order": 0.64, "charge": -0.86, "hydrogen_bonds_accepted": 1, "angle_from_the_leaving_atom": 155}]}, {"point": "intermediate 6", "what": "an adduct", "molecules": "Si₃H₁₂PN₂O₅F₂⁻ + 2 H₂O", "free_energy_at_25_C_kJ_per_mol": {"ωB97M-V": 2.5, "PBE0-D3(BJ)": 10.9, "r²SCAN-D4": 0.5, "LC-ωPBE-D3(BJ)": -0.4, "ωB97M-V in C-PCM": -1.5}, "energy_without_thermal_terms_by_ωB97M-V_kJ_per_mol": -68.2, "centre": "Si2", "centre's_charge": 1.83, "centre's_neighbours": [{"atoms": "Si2–N6", "group": "NH₂(Si), which leaves", "length_ang": 2.003, "bond_order": 0.41, "charge": -0.92, "hydrogen_bonds_accepted": 0}, {"atoms": "Si2–F1", "group": "F", "length_ang": 1.723, "bond_order": 0.48, "charge": -0.62, "hydrogen_bonds_accepted": 1, "angle_from_the_leaving_atom": 87}, {"atoms": "Si2–F3", "group": "F", "length_ang": 1.734, "bond_order": 0.45, "charge": -0.6, "hydrogen_bonds_accepted": 1, "angle_from_the_leaving_atom": 86}, {"atoms": "Si2–N4", "group": "NH(Si)", "length_ang": 1.783, "bond_order": 0.66, "charge": -1.19, "hydrogen_bonds_accepted": 0, "angle_from_the_leaving_atom": 92}, {"atoms": "Si2–O11", "group": "O(P)", "length_ang": 1.816, "bond_order": 0.48, "charge": -0.97, "hydrogen_bonds_accepted": 0, "angle_from_the_leaving_atom": 83}, {"atoms": "Si2–O15", "group": "OH", "length_ang": 1.757, "bond_order": 0.57, "charge": -0.86, "hydrogen_bonds_accepted": 1, "angle_from_the_leaving_atom": 171}]}, {"point": "saddle 8", "what": "Between the two ends of its descents, H24 moves from O8 to O14 and H30 moves from O14 to N4.", "unstable_mode_per_cm": "979i", "that_mode_mostly_changes": ["O8–H24", "O14–H24", "N4–H30", "O14–H30"], "free_energy_at_25_C_kJ_per_mol": {"ωB97M-V": 10.9, "PBE0-D3(BJ)": 9.0, "r²SCAN-D4": -7.0, "LC-ωPBE-D3(BJ)": 2.4, "ωB97M-V in C-PCM": 6.6}, "energy_without_thermal_terms_by_ωB97M-V_kJ_per_mol": -49.9, "centre": "Si2", "centre's_charge": 1.84, "centre's_neighbours": [{"atoms": "Si2–N6", "group": "NH₂(Si), which leaves", "length_ang": 2.005, "bond_order": 0.42, "charge": -0.93, "hydrogen_bonds_accepted": 0}, {"atoms": "Si2–F1", "group": "F", "length_ang": 1.72, "bond_order": 0.48, "charge": -0.63, "hydrogen_bonds_accepted": 0, "angle_from_the_leaving_atom": 87}, {"atoms": "Si2–F3", "group": "F", "length_ang": 1.709, "bond_order": 0.49, "charge": -0.63, "hydrogen_bonds_accepted": 0, "angle_from_the_leaving_atom": 85}, {"atoms": "Si2–N4", "group": "NH(Si)", "length_ang": 1.849, "bond_order": 0.58, "charge": -1.09, "hydrogen_bonds_accepted": 1, "angle_from_the_leaving_atom": 177}, {"atoms": "Si2–O10", "group": "O(P)", "length_ang": 1.778, "bond_order": 0.51, "charge": -1.0, "hydrogen_bonds_accepted": 0, "angle_from_the_leaving_atom": 87}, {"atoms": "Si2–O15", "group": "OH", "length_ang": 1.759, "bond_order": 0.56, "charge": -0.9, "hydrogen_bonds_accepted": 1, "angle_from_the_leaving_atom": 90}], "other_changing_bonds": [{"atoms": "N4–H30", "length_ang": 1.445, "bond_order": 0.3}, {"atoms": "O8–H24", "length_ang": 1.21, "bond_order": 0.42}, {"atoms": "O14–H24", "length_ang": 1.208, "bond_order": 0.42}, {"atoms": "O14–H30", "length_ang": 1.117, "bond_order": 0.54}]}, {"point": "intermediate 7", "what": "an adduct", "molecules": "Si₃H₁₂PN₂O₅F₂⁻ + 2 H₂O", "free_energy_at_25_C_kJ_per_mol": {"ωB97M-V": -31.7, "PBE0-D3(BJ)": -24.5, "r²SCAN-D4": -34.9, "LC-ωPBE-D3(BJ)": -37.0, "ωB97M-V in C-PCM": -30.0}, "energy_without_thermal_terms_by_ωB97M-V_kJ_per_mol": -110.5, "centre": "Si2", "centre's_charge": 1.85, "centre's_neighbours": [{"atoms": "Si2–N6", "group": "NH₂(Si), which leaves", "length_ang": 1.953, "bond_order": 0.46, "charge": -0.93, "hydrogen_bonds_accepted": 0}, {"atoms": "Si2–F1", "group": "F", "length_ang": 1.712, "bond_order": 0.49, "charge": -0.63, "hydrogen_bonds_accepted": 0, "angle_from_the_leaving_atom": 89}, {"atoms": "Si2–F3", "group": "F", "length_ang": 1.704, "bond_order": 0.49, "charge": -0.63, "hydrogen_bonds_accepted": 0, "angle_from_the_leaving_atom": 87}, {"atoms": "Si2–N4", "group": "NH₂(Si)", "length_ang": 1.938, "bond_order": 0.46, "charge": -0.93, "hydrogen_bonds_accepted": 0, "angle_from_the_leaving_atom": 176}, {"atoms": "Si2–O10", "group": "O(P)", "length_ang": 1.743, "bond_order": 0.55, "charge": -1.0, "hydrogen_bonds_accepted": 0, "angle_from_the_leaving_atom": 91}, {"atoms": "Si2–O15", "group": "OH", "length_ang": 1.743, "bond_order": 0.58, "charge": -0.9, "hydrogen_bonds_accepted": 1, "angle_from_the_leaving_atom": 92}]}, {"point": "saddle 9", "what": "Between the two ends of its descents, Si2–N6 breaks.", "unstable_mode_per_cm": "101i", "that_mode_mostly_changes": ["Si2–N6"], "free_energy_at_25_C_kJ_per_mol": {"ωB97M-V": 3.2, "PBE0-D3(BJ)": 10.2, "r²SCAN-D4": 0.4, "LC-ωPBE-D3(BJ)": 3.0, "ωB97M-V in C-PCM": 8.2}, "energy_without_thermal_terms_by_ωB97M-V_kJ_per_mol": -70.8, "centre": "Si2", "centre's_charge": 1.94, "centre's_neighbours": [{"atoms": "Si2–N6", "group": "NH₂(Si), which leaves", "length_ang": 3.091, "bond_order": 0.04, "charge": -1.03, "hydrogen_bonds_accepted": 1}, {"atoms": "Si2–F1", "group": "F", "length_ang": 1.679, "bond_order": 0.55, "charge": -0.62, "hydrogen_bonds_accepted": 0, "angle_from_the_leaving_atom": 86}, {"atoms": "Si2–F3", "group": "F", "length_ang": 1.65, "bond_order": 0.59, "charge": -0.6, "hydrogen_bonds_accepted": 0, "angle_from_the_leaving_atom": 76}, {"atoms": "Si2–N4", "group": "NH₂(Si)", "length_ang": 1.907, "bond_order": 0.48, "charge": -0.94, "hydrogen_bonds_accepted": 0, "angle_from_the_leaving_atom": 69}, {"atoms": "Si2–O10", "group": "O(P)", "length_ang": 1.702, "bond_order": 0.59, "charge": -0.99, "hydrogen_bonds_accepted": 0, "angle_from_the_leaving_atom": 76}, {"atoms": "Si2–O15", "group": "OH", "length_ang": 1.659, "bond_order": 0.7, "charge": -0.89, "hydrogen_bonds_accepted": 1, "angle_from_the_leaving_atom": 172}]}, "the products' complex"], "barrier_at_25_C_kJ_per_mol": {"ωB97M-V": 38.9, "PBE0-D3(BJ)": 43.3, "r²SCAN-D4": 37.7, "LC-ωPBE-D3(BJ)": 40.1, "ωB97M-V in C-PCM": 43.0}}, "other_minima": [{"point": "intermediate 8", "what": "an adduct", "molecules": "Si₃H₁₀N₂OF₂ + H₂PO₄⁻ + 2 H₂O", "free_energy_at_25_C_kJ_per_mol": {"ωB97M-V": 0.6, "PBE0-D3(BJ)": 2.9, "r²SCAN-D4": -3.3, "LC-ωPBE-D3(BJ)": -2.8, "ωB97M-V in C-PCM": 6.5}, "energy_without_thermal_terms_by_ωB97M-V_kJ_per_mol": -69.3, "note": "It's the same molecule as intermediate 5, but for its conformer and any protons away from the centre, with a like group named as the one that leaves. So no saddle need be crossed between them.", "centre": "Si2", "centre's_charge": 1.89, "centre's_neighbours": [{"atoms": "Si2–N6", "group": "NH(Si), which leaves", "length_ang": 1.714, "bond_order": 0.8, "charge": -1.18, "hydrogen_bonds_accepted": 0}, {"atoms": "Si2–F1", "group": "F", "length_ang": 1.714, "bond_order": 0.48, "charge": -0.64, "hydrogen_bonds_accepted": 0, "angle_from_the_leaving_atom": 91}, {"atoms": "Si2–F3", "group": "F", "length_ang": 1.722, "bond_order": 0.47, "charge": -0.61, "hydrogen_bonds_accepted": 1, "angle_from_the_leaving_atom": 92}, {"atoms": "Si2–N4", "group": "NH₂(Si)", "length_ang": 1.858, "bond_order": 0.52, "charge": -0.96, "hydrogen_bonds_accepted": 0, "angle_from_the_leaving_atom": 117}, {"atoms": "Si2–O15", "group": "OH", "length_ang": 1.673, "bond_order": 0.71, "charge": -0.85, "hydrogen_bonds_accepted": 1, "angle_from_the_leaving_atom": 129}]}], "net_reaction": {"about": "That bond's reaction with the neutral reagent, between separate molecules in the continuum with no explicit water, each at 1 mol/L but for water, which is pure. Against eight measured equilibria, ωB97M-V's net reactions are 28 kJ/mol (109%) too favourable for the four in which HF replaces a borate's OH, and 6 (47%) off on average for the rest.", "smiles": "F[Si](F)(N[SiH3])N[SiH3] + O=P(O)(O)O >> N[SiH3] + O=P(O)(O)O[Si](F)(F)N[SiH3]", "free_energy_at_25_C_kJ_per_mol": {"ωB97M-V": -17.7, "PBE0-D3(BJ)": -15.4, "r²SCAN-D4": -19.9, "LC-ωPBE-D3(BJ)": -15.2, "CCSD(T)": -18.8, "ωB97M-V in C-PCM": -19.4}, "energy_without_thermal_terms_by_ωB97M-V_kJ_per_mol": -20.7}, "other_saddles_or_held_points": {"about": "These are the structures' own B3LYP-D4 energies, with no thermal terms, above the reactants' complex. None is on the paths above.", "list": [{"between": ["intermediate 1", "an adduct"], "is_a_saddle": true, "energy_kJ_per_mol": 2.9, "changing_bonds_ang": ["N–H 1.37", "O–H 1.53", "O–H 1.17", "O–H 1.04"]}, {"between": ["intermediate 8", "intermediate 3"], "is_a_saddle": true, "energy_kJ_per_mol": 21.9, "changing_bonds_ang": ["N–H 1.22", "O–H 1.44", "O–H 1.30", "O–H 1.06"]}, {"between": ["the reactants' complex", "an adduct"], "is_a_saddle": true, "energy_kJ_per_mol": 34.2, "changing_bonds_ang": ["Si–O 2.27"]}, {"between": ["intermediate 1", "an adduct"], "is_a_saddle": true, "energy_kJ_per_mol": 35.2, "changing_bonds_ang": ["O–H 1.17", "O–H 1.25", "O–H 1.59"]}]}, "starts_in_the_search": 9413, "series": ["SiF–NHSiH₃, with F or NHSiH₃ on the centre, in which what changes is the number of NHSiH₃ groups on the centre", "Si(NHSiH₃)F₂–NHSiH₃ with each etchant"], "structures_ang": {"the separate cluster": ["F 1.047 -1.564 2.110", "Si 0.684 -1.222 0.575", "F 1.247 -2.531 -0.185", "N -0.971 -1.162 0.260", "Si -2.126 0.134 0.426", "N 1.510 0.198 0.194", "Si 1.306 1.330 -1.116", "H -1.381 -2.060 -0.014", "H -3.137 -0.185 1.464", "H -2.832 0.370 -0.856", "H -1.376 1.348 0.819", "H 2.313 0.393 0.799", "H 1.155 2.708 -0.588", "H 0.088 0.936 -1.858", "H 2.475 1.307 -2.031"], "the reactants' complex": ["F -0.160 -3.986 -1.022", "Si -0.079 -2.481 -1.615", "F 0.620 -2.782 -3.044", "N 0.882 -1.574 -0.574", "Si 2.121 -2.028 0.550", "N -1.583 -1.790 -1.919", "Si -2.649 -1.915 -3.283", "O -2.499 0.128 0.070", "P -1.353 0.918 0.623", "O -0.140 1.098 -0.266", "O -0.910 0.207 1.987", "O -1.917 2.354 1.050", "O -0.026 4.126 1.699", "O 1.409 1.012 3.026", "O 1.904 2.427 0.762", "H 0.611 -0.574 -0.528", "H 1.604 -2.210 1.932", "H 3.158 -0.968 0.588", "H 2.725 -3.308 0.107", "H -1.920 -1.146 -1.179", "H -4.044 -2.111 -2.816", "H -2.231 -3.075 -4.106", "H -2.621 -0.694 -4.130", "H 2.664 2.526 0.170", "H -0.032 0.505 2.371", "H -0.112 4.944 1.186", "H -1.215 3.028 1.291", "H 2.015 0.275 3.196", "H 0.781 3.681 1.346", "H 1.794 1.501 2.260", "H 1.205 1.912 0.266"], "saddle 1": ["F 1.469 -0.411 -2.182", "Si 0.921 -1.675 -1.344", "F 1.380 -2.816 -2.440", "N -0.716 -2.074 -1.194", "Si -2.011 -1.477 -0.192", "N 1.937 -2.001 0.019", "Si 1.636 -3.364 1.092", "O 0.004 0.186 -0.132", "P 0.550 0.991 1.036", "O -0.460 1.487 2.027", "O 1.435 2.198 0.482", "O 1.642 0.095 1.768", "O -0.960 1.741 -2.183", "O -0.125 3.942 -0.738", "O -1.831 3.749 1.435", "H -0.972 -2.896 -1.743", "H -2.623 -0.204 -0.635", "H -3.067 -2.518 -0.367", "H -1.707 -1.434 1.254", "H 2.932 -1.915 -0.218", "H 1.527 -4.653 0.364", "H 0.373 -3.116 1.820", "H 2.773 -3.431 2.039", "H -1.348 2.928 1.716", "H 0.891 2.911 0.015", "H -0.634 1.138 -1.470", "H 1.875 -0.680 1.174", "H -0.789 4.017 -0.011", "H -1.922 1.624 -2.183", "H -0.507 3.266 -1.349", "H -1.673 4.391 2.143"], "intermediate 1": ["F 0.682 -1.815 0.610", "Si -0.380 -0.916 -0.433", "F -1.417 0.004 -1.477", "N -0.571 -2.283 -1.468", "Si -1.479 -2.364 -2.933", "N -1.388 -0.478 0.925", "Si -3.030 0.072 0.789", "O 1.190 1.524 -2.906", "P 1.185 1.525 -1.427", "O 2.600 1.955 -0.867", "O 0.125 2.548 -0.863", "O 0.923 0.149 -0.739", "O 2.592 1.701 1.753", "O 2.773 -0.954 2.073", "O -0.166 2.105 1.687", "H -0.074 -3.130 -1.199", "H -1.006 -1.421 -3.980", "H -2.934 -2.126 -2.747", "H -1.316 -3.744 -3.467", "H -1.179 -0.980 1.788", "H -3.873 -0.760 -0.107", "H -3.619 0.007 2.154", "H -3.111 1.478 0.324", "H 2.673 1.899 0.138", "H -0.031 2.470 0.139", "H 3.239 2.175 2.297", "H 2.717 0.730 1.943", "H 2.004 -1.280 1.554", "H 2.616 -1.261 2.979", "H 0.789 1.971 1.886", "H -0.535 1.199 1.576"], "saddle 2": ["F 0.741 -1.715 0.612", "Si -0.375 -0.842 -0.391", "F -1.541 0.032 -1.321", "N -0.845 -2.295 -1.183", "Si -1.964 -2.464 -2.489", "N -1.150 -0.177 1.098", "Si -2.904 0.096 1.130", "O 1.209 1.340 -3.153", "P 1.158 1.495 -1.670", "O 2.647 1.832 -1.166", "O 0.205 2.534 -1.109", "O 0.896 0.101 -0.947", "O 2.951 -0.865 1.905", "O 2.562 1.771 1.565", "O -0.095 2.103 1.387", "H -0.368 -3.145 -0.889", "H -1.590 -1.673 -3.690", "H -3.357 -2.098 -2.129", "H -1.959 -3.901 -2.873", "H -0.846 -0.699 1.926", "H -3.294 0.123 2.560", "H -3.213 1.405 0.517", "H -3.644 -0.987 0.446", "H 2.705 1.890 -0.176", "H -0.033 2.394 0.402", "H 3.725 -1.173 1.410", "H 2.177 -1.207 1.406", "H 3.136 2.300 2.140", "H 2.777 0.816 1.751", "H 0.864 1.985 1.635", "H -0.577 1.024 1.297"], "intermediate 2": ["F -2.598 0.722 -1.729", "Si -1.079 0.729 -1.105", "F -0.986 2.410 -1.292", "N 0.278 0.492 -2.124", "Si 1.209 1.733 -2.898", "N -1.291 -1.222 -0.856", "Si -2.494 -1.747 0.381", "O -1.432 2.950 1.867", "P -0.488 1.805 1.682", "O -0.588 0.897 2.994", "O 0.952 2.127 1.370", "O -1.031 0.791 0.562", "O 1.259 -1.862 0.344", "O 0.744 -1.402 2.994", "O 2.745 0.364 0.506", "H 0.616 -0.455 -2.283", "H 0.412 2.549 -3.848", "H 2.277 1.040 -3.666", "H 1.862 2.658 -1.938", "H -1.487 -1.665 -1.761", "H -1.797 -1.880 1.671", "H -3.013 -3.063 -0.057", "H -3.596 -0.770 0.448", "H -0.061 0.044 2.970", "H 0.144 -2.078 3.345", "H 1.862 -1.070 0.291", "H 1.807 -2.629 0.121", "H 0.907 -1.667 2.054", "H 3.151 0.733 -0.291", "H -0.359 -1.576 -0.557", "H 2.072 1.042 0.804"], "saddle 3": ["F -1.568 -2.182 0.626", "Si -0.445 -1.393 -0.209", "F -0.435 -2.311 -1.555", "N 1.164 -1.528 0.271", "Si 2.441 -2.478 -0.444", "N -0.528 0.031 2.097", "Si -2.136 0.094 2.760", "O -1.082 -0.001 -0.738", "P -0.854 1.570 -1.033", "O -2.211 2.171 -1.217", "O 0.030 2.126 0.049", "O -0.120 1.583 -2.441", "O 2.649 1.527 0.215", "O -4.391 0.531 -1.085", "O 2.420 0.923 -2.424", "H 1.451 -0.977 1.077", "H 3.640 -2.282 0.402", "H 2.745 -2.040 -1.831", "H 2.087 -3.917 -0.492", "H 0.185 -0.284 2.759", "H -2.415 -1.203 3.420", "H -3.097 0.327 1.659", "H -2.331 1.174 3.767", "H -0.203 0.899 1.654", "H 2.643 1.086 -1.470", "H 3.125 2.357 0.368", "H 1.687 1.775 0.211", "H -3.594 1.116 -1.128", "H -4.269 0.030 -0.265", "H 2.563 -0.026 -2.566", "H 0.850 1.302 -2.435"], "the products' complex": ["F -0.314 2.953 1.678", "Si 0.590 1.487 1.361", "F 1.505 0.042 1.042", "N -0.402 0.608 2.463", "Si -0.262 -1.044 2.940", "N 0.523 -1.487 -1.092", "Si 1.128 -3.191 -1.176", "O -0.681 2.012 -2.593", "P -1.024 2.108 -1.134", "O 0.195 1.553 -0.285", "O -1.074 3.683 -0.782", "O -2.298 1.447 -0.678", "O 0.916 0.031 -3.416", "O -2.238 -1.233 -0.681", "O 2.022 2.251 1.761", "H -1.145 1.138 2.913", "H -0.445 -2.001 1.818", "H -1.337 -1.303 3.935", "H 1.039 -1.367 3.583", "H 0.714 -0.949 -1.977", "H 0.426 -3.823 -2.310", "H 0.796 -3.829 0.112", "H 2.585 -3.111 -1.398", "H -0.518 -1.434 -0.933", "H 1.904 3.174 2.025", "H 1.817 0.382 -3.468", "H 0.350 0.803 -3.139", "H -2.457 -1.534 0.214", "H 0.955 -0.940 -0.321", "H -0.967 3.807 0.184", "H -2.304 -0.239 -0.646"], "saddle 4": ["F -1.650 3.077 1.016", "Si -0.445 1.965 0.975", "F 0.770 2.871 1.529", "N -1.020 0.824 2.125", "Si -0.148 0.029 3.421", "N -0.429 1.641 -0.687", "Si -1.603 2.101 -1.883", "O -1.226 -3.666 -0.510", "P -0.743 -2.258 -0.378", "O 0.671 -2.038 0.124", "O -1.774 -1.516 0.607", "O -0.932 -1.497 -1.771", "O 1.214 -0.557 -3.005", "O 2.884 -1.984 -1.398", "O 1.386 0.397 0.899", "H -1.982 1.044 2.400", "H 1.024 0.818 3.866", "H 0.300 -1.331 3.048", "H -1.108 -0.088 4.547", "H 0.265 0.968 -1.005", "H -1.705 3.577 -2.004", "H -2.960 1.584 -1.571", "H -1.156 1.537 -3.177", "H 1.193 -0.547 0.641", "H -1.461 -0.671 1.017", "H 1.941 -1.011 -2.508", "H -0.110 -1.093 -2.181", "H 2.088 -2.118 -0.818", "H 3.089 -2.859 -1.760", "H 1.410 0.390 -2.948", "H 2.218 0.413 1.392"], "intermediate 3": ["F 0.429 1.423 -1.914", "Si -0.766 0.904 -0.815", "F -1.870 0.394 0.412", "N -1.845 2.168 -1.265", "Si -3.388 2.531 -0.577", "N -0.740 -0.733 -1.445", "Si -2.048 -1.869 -1.236", "O 2.734 -2.174 2.026", "P 1.340 -1.953 1.537", "O 0.578 -0.750 2.053", "O 1.380 -1.907 -0.056", "O 0.517 -3.283 1.921", "O 4.328 -0.030 1.525", "O 2.854 1.675 0.026", "O 0.387 1.165 0.482", "H -1.535 2.778 -2.018", "H -3.321 2.893 0.863", "H -3.924 3.707 -1.314", "H -4.370 1.425 -0.712", "H -0.268 -0.813 -2.348", "H -3.391 -1.277 -1.450", "H -2.009 -2.484 0.114", "H -1.848 -2.945 -2.241", "H 0.431 0.399 1.207", "H 0.591 -1.491 -0.521", "H 3.774 -0.823 1.749", "H -0.431 -3.232 1.708", "H 3.100 1.497 -0.895", "H 3.401 1.044 0.571", "H 1.359 1.391 0.239", "H 4.550 0.372 2.378"], "saddle 5": ["F 0.406 1.424 -1.880", "Si -0.789 0.909 -0.765", "F -1.939 0.379 0.422", "N -1.873 2.165 -1.241", "Si -3.422 2.526 -0.571", "N -0.766 -0.730 -1.423", "Si -2.127 -1.819 -1.305", "O 2.712 -2.144 1.982", "P 1.315 -1.922 1.512", "O 0.581 -0.691 2.056", "O 1.315 -1.873 -0.067", "O 0.354 -3.124 1.954", "O 4.358 -0.027 1.455", "O 2.843 1.782 0.083", "O 0.318 1.152 0.532", "H -1.554 2.778 -1.988", "H -3.378 2.877 0.873", "H -3.947 3.710 -1.304", "H -4.411 1.428 -0.727", "H -0.289 -0.785 -2.325", "H -3.431 -1.173 -1.595", "H -2.197 -2.453 0.032", "H -1.909 -2.888 -2.316", "H 0.431 0.238 1.339", "H 0.499 -1.482 -0.533", "H 3.794 -0.808 1.685", "H 0.730 -4.008 1.800", "H 3.082 1.674 -0.850", "H 3.400 1.121 0.572", "H 1.255 1.423 0.288", "H 4.640 0.340 2.306"], "intermediate 4": ["F -2.346 -0.474 -0.414", "Si -1.161 0.710 -0.047", "F 0.082 1.885 0.344", "N -2.365 1.877 0.391", "Si -2.116 3.458 1.026", "N -0.465 0.589 -1.663", "Si 0.357 1.908 -2.444", "O -0.856 -2.842 1.242", "P 0.430 -3.729 1.098", "O 0.160 -5.145 1.422", "O 0.954 -3.584 -0.384", "O 1.538 -3.129 2.051", "O 2.242 -0.681 1.414", "O 1.659 -1.199 -1.194", "O -0.532 -0.335 1.135", "H 0.901 -0.585 -1.413", "H -1.410 4.380 0.098", "H -3.461 4.040 1.290", "H -1.367 3.476 2.312", "H -0.735 -1.817 1.171", "H -0.311 3.222 -2.268", "H 0.383 1.604 -3.900", "H 1.761 2.037 -1.984", "H -1.027 0.025 -2.302", "H -3.334 1.577 0.301", "H 3.107 -0.332 1.676", "H 2.247 -0.753 0.429", "H 2.244 -1.203 -1.968", "H 1.199 -2.656 -0.704", "H 1.845 -2.187 1.850", "H 0.375 -0.137 1.434"], "saddle 6": ["F -2.559 0.396 -0.428", "Si -1.100 0.821 0.350", "F 0.435 1.182 1.139", "N -1.600 2.444 0.619", "Si -0.706 3.733 1.342", "N -0.195 0.339 -1.126", "Si -0.931 0.584 -2.719", "O -1.406 -2.848 0.435", "P 0.022 -3.207 -0.155", "O 0.001 -4.584 -0.702", "O 0.404 -2.110 -1.184", "O 1.050 -3.109 1.049", "O 2.240 -0.793 1.478", "O 3.136 -1.222 -1.189", "O -1.359 -0.432 1.457", "H 0.757 0.717 -1.103", "H 0.554 4.048 0.620", "H -1.572 4.940 1.296", "H -0.353 3.481 2.764", "H -1.459 -1.939 0.863", "H -1.847 -0.535 -3.024", "H 0.182 0.584 -3.699", "H -1.650 1.875 -2.806", "H 0.091 -1.006 -1.087", "H -2.533 2.681 0.286", "H 2.705 -0.715 2.325", "H 1.630 -0.024 1.429", "H 3.037 -0.985 -0.246", "H 2.271 -1.629 -1.386", "H 1.462 -2.209 1.227", "H -0.706 -0.478 2.172"], "intermediate 5": ["F -2.457 0.394 -0.224", "Si -0.934 0.949 0.326", "F 0.649 1.461 0.750", "N -1.540 2.527 0.615", "Si -0.652 3.924 1.119", "N -0.257 0.512 -1.361", "Si -1.390 0.458 -2.772", "O -1.290 -2.661 0.105", "P 0.136 -3.159 -0.436", "O -0.082 -4.409 -1.220", "O 0.827 -1.995 -1.124", "O 0.966 -3.546 0.883", "O 1.592 -1.275 2.215", "O 2.973 -0.753 -0.051", "O -0.867 -0.347 1.379", "H 0.547 1.120 -1.564", "H 0.408 4.318 0.155", "H -1.625 5.044 1.209", "H -0.013 3.764 2.450", "H -1.229 -1.807 0.620", "H -2.158 -0.796 -2.701", "H -0.522 0.463 -3.971", "H -2.236 1.665 -2.751", "H 0.174 -0.456 -1.266", "H -2.535 2.666 0.446", "H 2.054 -1.252 3.067", "H 2.242 -0.983 1.526", "H 3.766 -1.294 -0.176", "H 2.244 -1.251 -0.505", "H 1.203 -2.765 1.453", "H 0.006 -0.515 1.803"], "saddle 7": ["F -2.264 -0.587 -0.549", "Si -0.935 0.211 0.070", "F 0.629 0.704 0.546", "N -1.616 1.818 0.165", "Si -0.948 3.183 0.976", "N -0.279 0.300 -1.744", "Si -0.794 1.745 -2.702", "O -1.039 -3.114 1.409", "P 0.189 -3.199 0.384", "O 0.096 -4.484 -0.368", "O 0.216 -1.894 -0.393", "O 1.510 -3.266 1.292", "O 2.402 -0.846 1.966", "O 2.521 -0.990 -1.484", "O -1.209 -0.525 1.594", "H 0.750 0.231 -1.736", "H 0.305 3.659 0.336", "H -1.947 4.281 0.924", "H -0.626 2.927 2.409", "H -1.226 -2.145 1.603", "H -2.265 1.821 -2.707", "H -0.304 1.488 -4.079", "H -0.133 2.942 -2.159", "H -0.578 -0.558 -2.221", "H -2.622 1.869 0.006", "H 2.293 -0.629 2.904", "H 1.795 -0.241 1.492", "H 3.062 -0.648 -0.758", "H 1.745 -1.412 -1.036", "H 1.834 -2.368 1.592", "H -0.562 -0.272 2.268"], "intermediate 6": ["F -2.082 -0.267 -0.434", "Si -0.646 0.480 0.157", "F 0.882 1.201 0.545", "N -1.427 2.083 0.190", "Si -0.734 3.577 0.644", "N -0.103 0.716 -1.756", "Si 1.183 -0.339 -2.445", "O -0.375 -2.369 2.039", "P 0.426 -2.457 0.679", "O 0.041 -3.655 -0.117", "O 0.219 -1.106 -0.031", "O 1.964 -2.558 1.036", "O 2.856 -0.196 1.746", "O -2.231 -2.800 -1.577", "O -0.958 0.053 1.833", "H -0.961 0.628 -2.313", "H 0.376 4.030 -0.246", "H -1.791 4.625 0.585", "H -0.176 3.588 2.026", "H -0.717 -1.400 2.146", "H 2.370 -0.320 -1.574", "H 1.545 0.269 -3.751", "H 0.645 -1.688 -2.687", "H 0.163 1.702 -1.857", "H -2.397 2.112 -0.115", "H 2.800 -0.037 2.701", "H 2.154 0.368 1.349", "H -1.457 -3.212 -1.135", "H -2.228 -1.891 -1.217", "H 2.352 -1.684 1.366", "H -1.696 0.547 2.213"], "saddle 8": ["F 0.874 -1.604 1.602", "Si 0.310 -0.534 0.379", "F 1.630 0.509 0.677", "N 1.238 -1.412 -0.957", "Si 2.917 -1.032 -1.261", "N -0.608 0.471 1.851", "Si -0.064 0.183 3.533", "O -1.535 0.674 -2.928", "P -1.653 1.091 -1.444", "O -0.330 0.689 -0.741", "O -2.793 0.206 -0.756", "O -1.986 2.541 -1.268", "O -0.822 3.364 1.096", "O 0.037 -1.140 -3.203", "O -1.133 -1.514 0.158", "H 1.128 -2.421 -0.824", "H 3.809 -1.169 -0.081", "H 3.033 0.340 -1.808", "H 3.414 -1.980 -2.295", "H -0.549 1.481 1.624", "H -0.529 -1.149 3.964", "H -0.705 1.217 4.382", "H 1.401 0.328 3.618", "H -0.772 -0.250 -3.096", "H -1.235 3.137 0.227", "H -1.610 0.260 1.784", "H 0.041 3.739 0.869", "H -2.355 -0.612 -0.353", "H -0.439 -1.968 -3.374", "H 0.548 -1.259 -2.217", "H -1.262 -2.185 0.843"], "intermediate 7": ["F 0.840 -1.611 1.624", "Si 0.272 -0.506 0.446", "F 1.636 0.470 0.746", "N 1.289 -1.460 -0.900", "Si 2.882 -0.790 -1.398", "N -0.643 0.491 1.854", "Si -0.199 0.158 3.564", "O -1.475 0.809 -2.952", "P -1.550 1.146 -1.481", "O -0.250 0.637 -0.762", "O -2.739 0.300 -0.792", "O -1.785 2.602 -1.163", "O -0.607 3.327 1.153", "O -0.161 -1.480 -3.404", "O -1.128 -1.503 0.154", "H 1.409 -2.425 -0.573", "H 3.827 -0.894 -0.271", "H 2.691 0.595 -1.865", "H 3.360 -1.631 -2.520", "H -0.521 1.506 1.654", "H -0.696 -1.182 3.928", "H -0.883 1.182 4.388", "H 1.261 0.288 3.720", "H -0.686 -0.642 -3.270", "H -1.030 3.115 0.277", "H -1.652 0.337 1.737", "H 0.284 3.636 0.931", "H -2.359 -0.542 -0.408", "H -0.824 -2.184 -3.463", "H 0.696 -1.538 -1.754", "H -1.260 -2.209 0.800"], "saddle 9": ["F -0.390 -2.806 0.164", "Si -0.102 -1.183 0.482", "F -1.641 -1.078 1.068", "N 0.971 -1.250 -1.093", "Si 2.099 0.139 -1.404", "N -1.809 -0.586 -2.025", "Si -3.016 -1.816 -2.215", "O -1.190 1.712 2.164", "P -0.813 1.829 0.608", "O 0.015 0.504 0.294", "O -2.094 1.849 -0.169", "O 0.145 2.977 0.401", "O 2.388 2.769 1.880", "O 1.036 0.917 3.432", "O 0.954 -1.337 1.752", "H 1.449 -2.157 -1.162", "H 1.343 1.236 -2.024", "H 3.087 -0.397 -2.371", "H 2.783 0.504 -0.153", "H -1.412 -0.220 -2.893", "H -4.191 -1.413 -3.040", "H -3.512 -2.202 -0.875", "H -2.391 -2.987 -2.880", "H -0.401 1.463 2.731", "H 3.047 2.325 1.326", "H -2.040 0.215 -1.423", "H 1.590 2.875 1.290", "H 1.102 0.076 2.930", "H 1.632 1.540 2.949", "H 0.250 -1.265 -1.835", "H 1.112 -2.232 2.086"], "intermediate 8": ["F -0.712 2.318 1.011", "Si 0.193 1.203 0.075", "F 1.041 -0.004 -0.812", "N -0.192 -0.100 1.343", "Si 1.151 -0.509 2.498", "N 1.626 2.111 0.315", "Si 1.807 3.598 1.188", "O -0.207 -4.735 -0.568", "P -0.311 -3.267 -0.808", "O 1.189 -2.683 -0.908", "O -1.074 -2.427 0.198", "O -0.939 -3.051 -2.261", "O -3.179 -0.809 -0.448", "O -1.061 -0.575 -3.191", "O -0.901 1.296 -1.187", "H -1.010 0.203 1.888", "H 2.323 -0.885 1.688", "H 0.664 -1.640 3.313", "H 1.395 0.689 3.321", "H 2.469 1.751 -0.129", "H 1.451 3.467 2.623", "H 0.999 4.707 0.619", "H 3.241 3.975 1.096", "H 1.214 -1.700 -0.903", "H -0.498 -0.998 0.867", "H -2.700 -0.048 -0.812", "H -1.007 -2.095 -2.566", "H -1.911 -0.428 -3.632", "H -1.016 0.115 -2.486", "H -2.457 -1.450 -0.241", "H -1.589 1.971 -1.087"]}, "run_times": ["search by a learned potential (OrbMol-v2) plus a model of solvation (31 atoms): 991 s on 32 vCPUs (AMD EPYC).", "convergence of saddles, with the descents to their ends, by B3LYP-D4 in C-PCM water, in PySCF, 14 runs (31 atoms): 674 to 3,825 s each on 16 vCPUs (AMD EPYC, Intel Xeon).", "relaxation of the lowest candidates by B3LYP-D4 in C-PCM water, in PySCF, 12 runs (31 atoms): 83 to 1,131 s each on 16 vCPUs (AMD EPYC, Intel Xeon).", "vibrations by B3LYP-D4 in C-PCM water, in PySCF, 19 runs (31 atoms): 896 to 2,041 s each on 32 vCPUs (AMD EPYC, Intel Xeon).", "def2-TZVPD single points in PySCF, in four functionals in SMD water, and in ωB97M-V also in C-PCM and a vacuum, 22 runs (31 atoms): 1,059 to 1,989 s each on 8 vCPUs (AMD EPYC, Intel Xeon).", "search by a learned potential (OrbMol-v2) plus a model of solvation, 3 runs (15 to 16 atoms): 125 to 438 s each on 16 vCPUs (AMD EPYC).", "relaxation of the lowest candidates by B3LYP-D4 in C-PCM water, in PySCF, 4 runs (7 to 16 atoms): 19 to 218 s each on 4 vCPUs (AMD EPYC).", "vibrations by B3LYP-D4 in C-PCM water, in PySCF, 3 runs (15 to 16 atoms): 170 to 252 s each on 16 vCPUs (AMD EPYC).", "search by a learned potential (OrbMol-v2) plus a model of solvation, 2 runs (7 to 8 atoms): 22 to 161 s each on 4 vCPUs (AMD EPYC).", "vibrations by B3LYP-D4 in C-PCM water, in PySCF, 2 runs (7 to 8 atoms): 32 to 79 s each on 4 vCPUs (AMD EPYC).", "relaxation of the lowest candidates by B3LYP-D4 in C-PCM water, in PySCF (16 atoms): 286 s on 8 vCPUs (AMD EPYC).", "def2-TZVPD single points in PySCF, in four functionals in SMD water, and in ωB97M-V also in C-PCM and a vacuum, 5 runs (7 to 16 atoms): 45 to 486 s each on 4 vCPUs (AMD EPYC, Intel Xeon)."]}